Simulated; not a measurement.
{"formula": "BaTb2S4", "space_group": "Pnma", "property": "phonon spectrum", "method": {"name": "harmonic phonons by finite displacements in r²SCAN+rVV10", "program": "Our DFT code for the forces and phonopy 4.13 for the interpolation, with our own scripts for the force constants and sums", "known_error": "In our tests of r²SCAN on insulators without moments, the highest optical frequency at Γ, without any longitudinal shift, was typically 1.3% from the measured one (91 crystals) and the entropy at 298 K 1.2% (62), with nine in ten within about 6 and 4%, but one soft polar mode was 30% too low."}, "notes": ["The force constants are from frozen waves at 8 distinct wavevectors, on a superlattice that is at least 8 Å across.", "The LO–TO splitting is from Born charges and ε∞ found by perturbation theory in our DFT code with r²SCAN.", "The optical frequencies at Γ are without the shift of the longitudinal modes.", "On a superlattice under 10 Å across the displacements may be off by 5% or more, since it has few of the long waves on which they rest.", "The sums over the modes are given whether or not the crystal survives to each temperature, and leave out anharmonicity and thermal expansion.", "The sums also lack the part of the 4f electrons that are held in the core.", "An instability between the calculated wavevectors could be missed, as could a weak one to a uniform strain.", "The Debye temperature is that of a Debye spectrum with the same mean frequency, and can lie far from the usual one, which rests on the sound waves.", "The dispersion's lines are in the reciprocal axes of the conventional cell, and run from Γ up to the wave that doubles the primitive cell. A point with * is interpolated, which is least sure for the lowest branches, and can make a real mode imaginary. At ζ = 0 the longitudinal modes have their shift for that direction. On a superlattice under 10 Å across, a low mode with * can be off by half or more, as one was in our test of HfVGe.", "Wavevectors q are in the reciprocal axes of the conventional cell.", "Our tests of these vibrations against measurement had no crystal with a partly filled 4f shell in the core.", "The remaining notes are on the crystal's structure and ground state.", "Tb is calculated as trivalent, with its 4f electrons held in the core, so their moment and levels are left out. Its PAW file is pslibrary's, regenerated with an added f projector that was set by agreement with VASP.", "The gap in r²SCAN+rVV10 is usually too narrow, but the 4f levels that are left out, above all Pr's and Tb's, can really lie inside a wide gap, and make the real one narrower still."], "structure": {"cell": {"a": 12.22, "b": 4.044, "c": 14.525}, "sites": [["Ba", "4c", 0.2432, 0.25, 0.1614], ["Tb", "4c", 0.0697, 0.25, 0.392], ["Tb", "4c", 0.0781, 0.25, 0.8979], ["S", "4c", 0.0808, 0.25, 0.5781], ["S", "4c", 0.2916, 0.25, 0.8345], ["S", "4c", 0.3737, 0.25, 0.5229], ["S", "4c", 0.4791, 0.25, 0.2827]], "relaxed_in": "r²SCAN+rVV10", "starting_structure": "a calculated one from the Materials Project"}, "values": {"has_imaginary_modes": false, "highest_frequency_cm-1": 335, "optical_frequencies_at_gamma_cm-1": [42, 49, 49, 52, 53, 55, 56, 60, 63, 66, 67, 71, 71, 72, 76, 77, 78, 79, 81, 81, 93, 94, 97, 107, 110, 111, 114, 123, 127, 129, 130, 135, 144, 146, 149, 149, 154, 181, 182, 187, 188, 191, 197, 197, 201, 202, 205, 206, 211, 213, 216, 216, 218, 218, 220, 224, 224, 224, 226, 227, 228, 228, 231, 232, 234, 244, 252, 257, 257, 259, 272, 277, 284, 285, 297, 302, 305, 320, 321, 327, 330], "highest_longitudinal_frequency_at_gamma_cm-1": 335, "frequencies_at_zone_boundary_cm-1": {"q = (0, 0, 1/2)": [26, 26, 30, 30, 51, 51, 56, 56, 58, 58, 60, 60, 65, 65, 65, 65, 68, 68, 77, 77, 80, 80, 87, 87, 95, 95, 111, 111, 114, 114, 123, 123, 133, 133, 138, 138, 148, 148, 153, 153, 184, 184, 190, 190, 195, 195, 202, 202, 203, 203, 212, 212, 214, 214, 218, 218, 219, 219, 224, 224, 225, 225, 230, 230, 232, 232, 235, 235, 255, 255, 258, 258, 274, 274, 284, 284, 300, 300, 302, 302, 324, 324, 332, 332], "q = (1/2, 0, 0)": [30, 30, 33, 33, 52, 52, 53, 53, 55, 55, 61, 61, 61, 61, 71, 71, 75, 75, 77, 77, 80, 80, 85, 85, 95, 95, 106, 106, 110, 110, 124, 124, 133, 133, 140, 140, 146, 146, 157, 157, 183, 183, 188, 188, 196, 196, 196, 196, 205, 205, 211, 211, 218, 218, 219, 219, 221, 221, 226, 226, 228, 228, 230, 230, 232, 232, 235, 235, 249, 249, 256, 256, 275, 275, 283, 283, 299, 299, 308, 308, 321, 321, 329, 329], "q = (1/2, 0, 1/2)": [39, 39, 42, 42, 42, 42, 44, 44, 64, 64, 65, 65, 70, 70, 71, 71, 72, 72, 77, 77, 80, 80, 82, 82, 88, 88, 92, 92, 122, 122, 127, 127, 134, 134, 137, 137, 148, 148, 154, 154, 190, 190, 191, 191, 193, 193, 193, 193, 206, 206, 211, 211, 219, 219, 219, 219, 221, 221, 225, 225, 229, 229, 230, 230, 231, 231, 234, 234, 252, 252, 256, 256, 275, 275, 284, 284, 301, 301, 302, 302, 326, 326, 328, 328], "q = (0, 1/2, 0)": [70, 70, 73, 73, 75, 75, 75, 75, 78, 78, 79, 79, 83, 83, 84, 84, 87, 87, 88, 88, 98, 98, 100, 100, 103, 103, 116, 116, 133, 133, 141, 141, 144, 144, 148, 148, 150, 150, 151, 151, 171, 171, 174, 174, 207, 207, 208, 208, 214, 214, 215, 215, 224, 224, 226, 226, 236, 236, 236, 236, 238, 238, 240, 240, 243, 243, 252, 252, 257, 257, 258, 258, 262, 262, 266, 266, 282, 282, 287, 287, 301, 301, 301, 301], "q = (1/2, 1/2, 0)": [70, 70, 70, 70, 76, 76, 76, 76, 77, 77, 77, 77, 85, 85, 85, 85, 89, 89, 89, 89, 99, 99, 99, 99, 108, 108, 108, 108, 136, 136, 136, 136, 147, 147, 147, 147, 151, 151, 151, 151, 173, 173, 173, 173, 208, 208, 208, 208, 216, 216, 216, 216, 223, 223, 223, 223, 234, 234, 234, 234, 244, 244, 244, 244, 246, 246, 246, 246, 256, 256, 256, 256, 264, 264, 264, 264, 285, 285, 285, 285, 301, 301, 301, 301], "q = (1/2, 1/2, 1/2)": [71, 71, 71, 71, 76, 76, 76, 76, 79, 79, 79, 79, 85, 85, 85, 85, 87, 87, 87, 87, 96, 96, 96, 96, 111, 111, 111, 111, 135, 135, 135, 135, 147, 147, 147, 147, 151, 151, 151, 151, 173, 173, 173, 173, 208, 208, 208, 208, 215, 215, 215, 215, 225, 225, 225, 225, 233, 233, 233, 233, 243, 243, 243, 243, 248, 248, 248, 248, 256, 256, 256, 256, 263, 263, 263, 263, 286, 286, 286, 286, 301, 301, 301, 301], "q = (0, 1/2, 1/2)": [71, 71, 73, 73, 75, 75, 75, 75, 77, 77, 81, 81, 83, 83, 83, 83, 84, 84, 91, 91, 96, 96, 98, 98, 104, 104, 120, 120, 132, 132, 139, 139, 145, 145, 147, 147, 150, 150, 151, 151, 171, 171, 174, 174, 207, 207, 208, 208, 214, 214, 215, 215, 223, 223, 231, 231, 231, 231, 234, 234, 240, 240, 240, 240, 251, 251, 251, 251, 253, 253, 257, 257, 263, 263, 265, 265, 283, 283, 287, 287, 300, 300, 302, 302]}, "dispersion_cm-1": {"(ζ, 0, 0)": {"ζ = 0": [0, 0, 0, 42, 49, 50, 52, 53, 55, 56, 60, 63, 66, 67, 71, 71, 72, 76, 77, 77, 79, 81, 81, 93, 94, 98, 107, 110, 114, 115, 123, 127, 129, 130, 135, 145, 146, 149, 154, 160, 181, 182, 187, 188, 191, 197, 197, 201, 202, 206, 211, 213, 216, 216, 218, 218, 219, 220, 224, 224, 226, 227, 228, 228, 231, 232, 234, 244, 248, 252, 257, 259, 271, 277, 284, 285, 297, 301, 305, 311, 320, 321, 327, 330], "ζ = 1/4*": [16, 17, 28, 42, 45, 50, 52, 52, 54, 57, 59, 63, 64, 69, 69, 71, 75, 76, 78, 78, 80, 81, 82, 83, 97, 99, 101, 107, 115, 117, 120, 125, 131, 132, 138, 143, 145, 150, 152, 160, 182, 185, 188, 188, 190, 196, 196, 203, 203, 204, 211, 214, 217, 218, 218, 219, 220, 222, 223, 226, 226, 227, 228, 228, 231, 232, 233, 246, 246, 250, 256, 258, 272, 277, 283, 284, 298, 300, 306, 310, 320, 321, 328, 330], "ζ = 1/2": [30, 30, 33, 33, 52, 52, 53, 53, 55, 55, 61, 61, 61, 61, 71, 71, 75, 75, 77, 77, 80, 80, 85, 85, 95, 95, 106, 106, 110, 110, 124, 124, 133, 133, 140, 140, 146, 146, 157, 157, 183, 183, 188, 188, 196, 196, 196, 196, 205, 205, 211, 211, 218, 218, 219, 219, 221, 221, 226, 226, 228, 228, 230, 230, 232, 232, 235, 235, 249, 249, 256, 256, 275, 275, 283, 283, 299, 299, 308, 308, 321, 321, 329, 329]}, "(0, ζ, 0)": {"ζ = 0": [0, 0, 0, 42, 49, 49, 52, 53, 55, 56, 60, 63, 66, 67, 71, 71, 72, 76, 77, 77, 79, 81, 81, 93, 94, 97, 107, 110, 111, 114, 123, 127, 129, 130, 135, 145, 146, 149, 149, 154, 181, 182, 187, 191, 197, 197, 201, 202, 205, 206, 211, 213, 216, 216, 218, 218, 220, 224, 224, 224, 226, 227, 228, 228, 231, 232, 234, 244, 252, 257, 257, 259, 272, 277, 284, 285, 297, 302, 305, 307, 320, 321, 327, 330], "ζ = 1/4*": [50, 51, 58, 62, 63, 66, 66, 66, 71, 75, 75, 78, 79, 80, 85, 85, 90, 90, 94, 95, 98, 100, 103, 106, 108, 112, 115, 117, 118, 118, 122, 123, 125, 128, 132, 135, 144, 145, 150, 150, 175, 178, 181, 185, 201, 203, 210, 211, 213, 213, 221, 222, 222, 223, 225, 225, 227, 227, 229, 231, 232, 232, 233, 236, 237, 241, 246, 251, 253, 259, 260, 260, 262, 267, 273, 275, 283, 286, 287, 296, 307, 308, 309, 309], "ζ = 1/2": [70, 70, 73, 73, 75, 75, 75, 75, 78, 78, 79, 79, 83, 83, 84, 84, 87, 87, 88, 88, 98, 98, 100, 100, 103, 103, 116, 116, 133, 133, 141, 141, 144, 144, 148, 148, 150, 150, 151, 151, 171, 171, 174, 174, 207, 207, 208, 208, 214, 214, 215, 215, 224, 224, 226, 226, 236, 236, 236, 236, 238, 238, 240, 240, 243, 243, 252, 252, 257, 257, 258, 258, 262, 262, 266, 266, 282, 282, 287, 287, 301, 301, 301, 301]}, "(0, 0, ζ)": {"ζ = 0": [0, 0, 0, 42, 49, 49, 52, 53, 55, 56, 60, 63, 66, 67, 71, 71, 72, 76, 77, 77, 79, 81, 81, 93, 95, 97, 107, 111, 112, 114, 123, 127, 129, 131, 135, 145, 146, 149, 149, 154, 181, 187, 188, 191, 197, 197, 201, 202, 203, 205, 211, 213, 215, 216, 216, 218, 218, 220, 224, 224, 224, 226, 227, 228, 228, 231, 232, 243, 252, 257, 257, 259, 272, 274, 284, 285, 297, 302, 302, 305, 320, 327, 330, 335], "ζ = 1/4*": [13, 16, 26, 37, 43, 53, 53, 54, 57, 59, 61, 65, 65, 66, 67, 69, 70, 76, 76, 77, 79, 80, 81, 86, 97, 102, 104, 112, 114, 116, 121, 125, 131, 133, 136, 142, 146, 149, 151, 154, 182, 186, 188, 192, 194, 199, 200, 203, 203, 204, 212, 212, 214, 215, 217, 218, 219, 220, 224, 224, 225, 226, 229, 229, 229, 231, 232, 241, 253, 256, 257, 259, 273, 274, 284, 285, 298, 302, 302, 304, 321, 326, 331, 334], "ζ = 1/2": [26, 26, 30, 30, 51, 51, 56, 56, 58, 58, 60, 60, 65, 65, 65, 65, 68, 68, 77, 77, 80, 80, 87, 87, 95, 95, 111, 111, 114, 114, 123, 123, 133, 133, 138, 138, 148, 148, 153, 153, 184, 184, 190, 190, 195, 195, 202, 202, 203, 203, 212, 212, 214, 214, 218, 218, 219, 219, 224, 224, 225, 225, 230, 230, 232, 232, 235, 235, 255, 255, 258, 258, 274, 274, 284, 284, 300, 300, 302, 302, 324, 324, 332, 332]}}, "density_of_states": {"bin_width_cm-1": 20, "percent_of_modes": [0, 1, 4, 12, 11, 7, 7, 6, 3, 3, 10, 14, 8, 5, 5, 4, 1]}, "mean_frequency_cm-1": 173, "mean_frequency_by_element_cm-1": {"Ba": 93, "Tb": 108, "S": 224}, "debye_temperature_of_the_mean_frequency_K": 331, "widest_gap_cm-1": 11, "branch_groups": [{"branches": 40, "range_cm-1": [0, 160], "kinetic_energy_percent": {"Tb": 53, "Ba": 29, "S": 18}}, {"branches": 44, "range_cm-1": [171, 335], "kinetic_energy_percent": {"S": 93}}], "zero_point_energy_meV_per_atom": 32.1, "vibrational_free_energy_meV_per_atom": {"50 K": 31, "100 K": 27, "200 K": 8, "298 K": -22, "600 K": -156, "1000 K": -394}, "vibrational_entropy_J_per_K_mol_atoms": {"50 K": 3.9, "100 K": 11.6, "200 K": 24.7, "298 K": 33.7, "600 K": 50.5, "1000 K": 63.1}, "isochoric_heat_capacity_J_per_K_mol_atoms": {"50 K": 7.3, "100 K": 15.3, "200 K": 21.6, "298 K": 23.3, "600 K": 24.5, "1000 K": 24.8}, "isochoric_specific_heat_at_298_K_J_per_g_K": 0.28, "mean_on_site_force_constant_N_per_m": {"Ba": 78, "Tb": 137, "S": 101}, "rms_displacement_along_one_axis_at_298_K_Å": {"Ba": 0.092, "Tb": 0.085, "S": 0.09}, "rms_displacement_along_one_axis_at_0_K_Å": {"Ba": 0.038, "Tb": 0.035, "S": 0.052}, "rms_displacement_by_axis_at_298_K_Å": {"Ba": {"a": 0.094, "b": 0.086, "c": 0.096}, "Tb": {"a": 0.09, "b": 0.079, "c": 0.085}, "S": {"a": 0.093, "b": 0.085, "c": 0.092}}}, "ground_state": {"method": "r²SCAN+rVV10", "program": "our DFT code", "energy_above_hull_meV_per_atom": 0, "magnetic_order_without_4f_moments": "none"}, "notes_on_the_results": {"notes": ["The zone's boundary is listed only where a wave doubles the cell. The softest mode there has 56% of its kinetic energy on Tb, 24% on Ba and 20% on S, and moves the atoms mostly along a."]}, "run_times": {"this_property": ["Our DFT code, r²SCAN+rVV10 single point, 115 runs: from 21 s (28 atoms, 48 k-points) to 1.8 min (56 atoms, 24 k-points) on 16 vCPUs, summing to 2.0 h.", "Our DFT code, r²SCAN DFPT permittivity and Born charges with their ground state (28 atoms, 24 k-points, 160-point k-mesh for the field's response in a reduced basis): 13 min on 16 vCPUs (AMD EPYC).", "phonopy, phonon spectrum and thermal properties from given force constants (28 atoms): 6 s on 4 vCPUs (AMD EPYC).", "phonopy, phonon density of states from given force constants (28 atoms): 3 s on 4 vCPUs (AMD EPYC).", "phonopy, phonon dispersion from given force constants (28 atoms): 2 s on 4 vCPUs (AMD EPYC).", "Together these used 35 vCPU-hours."]}}